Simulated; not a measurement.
{"formula": "Ba2SrPt", "space_group": "Cmmm", "property": "electric field gradients and quadrupole couplings", "method": {"name": "r²SCAN+rVV10", "program": "our DFT code", "known_error": "In our tests on 74 crystals, 83 quadrupole couplings of various elements lay typically 10% from the measured ones, and within 25% four times in five, though small ones can be far off."}, "notes": ["The gradients are for atoms at rest. Vzz is the tensor's principal value of largest size. A coupling is the size of eQVzz/h, for the isotope's tabulated quadrupole moment Q (Stone, IAEA, INDC(NDS)-0833, 2021). The gradients are calculated with harder PAW data than usual, which can change the gradients at elements other than Pt by about a tenth.", "Spin–orbit coupling is left out, which can move the gradients at and beside Pt. In our tests it moved some heavy elements' by next to nothing, and Bi's in Bi₂Se₃ by over half.", "The gradient at Pt is what is left of large parts that cancel. In our repeats of gradients over 0.3 × 10²¹ V/m² that passed our other checks, our DFT code's and VASP's sizes differed by over a quarter at 3 of 36 sites of Pd and 12 of 55 of Pt."], "caution": "Some of these results are doubtful; see the notes after them.", "structure": {"cell": {"a": 6.147, "b": 14.111, "c": 4.47}, "sites": [["Ba", "4i", 0, 0.1474, 0], ["Sr", "2c", 0.5, 0, 0.5], ["Pt", "2d", 0, 0, 0.5]], "relaxed_in": "r²SCAN+rVV10", "starting_structure": "a calculated one from the Alexandria database"}, "values": {"sites": {"Ba": {"Vzz_1e21_V_per_m2": 4.58, "asymmetry": 0.46, "isotope": "137Ba", "quadrupole_coupling_size_MHz": 26.1, "highest_NQR_line_MHz": 13.5}, "Sr": {"Vzz_1e21_V_per_m2": -7.48, "asymmetry": 0.08, "isotope": "87Sr", "quadrupole_coupling_size_MHz": 55.2, "highest_NQR_line_MHz": 9.2}}}, "ground_state": {"method": "r²SCAN+rVV10", "program": "our DFT code", "energy_above_hull_meV_per_atom": 47, "magnetic_order": "none"}, "notes_on_the_results": {"notes": ["By Löwdin's projections, Pt's d orbitals hold 9.17 electrons, and dxy + dx²−y² − (dxz + dyz)/2 − dz² is −0.02, with z along the axis of Vzz. These counts move charge from anions to cations, so they compare only between sites with like neighbours, and to about 0.03 electron. A positive imbalance makes Vzz more positive, but uneven p orbitals, which aren't counted, often outweigh it.", "At Ba and Sr, a coarser mesh of k-points may change the gradient by up to a quarter, or by 0.04 × 10²¹ V/m² where it is small.", "The remaining notes are on the crystal's structure and ground state.", "The crystal lies 47 meV per atom above another structure of this formula, one from our own calculations in space group Immm."]}, "run_times": {"this_property": ["Our DFT code, r²SCAN+rVV10 single point with electric field gradients, 2 runs (4 atoms, 800 eV cutoff): 40 s (1,944 k-points) and 1.7 min (5,200 k-points) on 16 vCPUs.", "Our DFT code, r²SCAN+rVV10 single point (4 atoms, 1,152 k-points): 12 s on 16 vCPUs (AMD EPYC).", "Together these used 41 vCPU-minutes."]}}